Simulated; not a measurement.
{"formula": "Ag3Sc3HfSe8", "space_group": "R-3m", "property": "Bader charges", "method": {"name": "r²SCAN, with Bader's analysis of the density", "program": "our DFT code", "known_error": "In our tests on over 100 crystals, our DFT code's and VASP's mean charges of an element differed by 0.01 e in the median, and by about 0.3 e at most, in perchlorates, where our DFT code's match a calculation with all the electrons."}, "notes": ["A Bader charge is not an oxidation state: in a salt it's usually smaller, and in an alloy it also counts how the atoms share the space.", "Our own script averages the atoms' charges, and gives any maximum of the density on a bond between two like atoms of a non-metal or metalloid to those atoms.", "The values leave out spin–orbit coupling.", "The remaining notes are on the crystal's structure and ground state.", "r²SCAN puts Cu's and Ag's filled d levels too high, so such a compound's gap is typically 0.6 to 1.1 eV too narrow, and can close.", "With spin–orbit coupling a gap in r²SCAN is usually too narrow, so it needn't be nearer the real one than the gap without."], "values": {"mean_charges_e": {"Ag": 0.47, "Sc": 1.8, "Hf": 2.14, "Se": -1.12}, "mean_basin_volumes_Å3": {"Ag": 19.6, "Sc": 10.8, "Hf": 13.2, "Se": 30.5}}, "structure": {"cell": {"a": 7.788, "c": 19.949}, "sites": [["Ag", "9d", 0.5, 0, 0.5], ["Sc", "9e", 0.5, 0, 0], ["Hf", "3a", 0, 0, 0], ["Se", "6c", 0, 0, 0.2566], ["Se", "18h", 0.1651, 0.8349, 0.076]], "relaxed_in": "r²SCAN", "starting_structure": "a calculated one from the Alexandria database"}, "ground_state": {"method": "r²SCAN", "program": "our DFT code", "energy_above_hull_meV_per_atom": 33, "magnetic_order": "none"}, "run_times": {"this_property": ["Our DFT code, r²SCAN single point with Bader charges (15 atoms, 5×5×5 k-mesh): 26 s on 4 vCPUs (AMD EPYC)."]}}